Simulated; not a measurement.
{"formula": "Ti3In3Al2", "space_group": "P-62m", "property": "electric field gradients and quadrupole couplings", "method": {"name": "r²SCAN", "program": "dft", "known_error": "In our tests on 74 crystals, none a known magnet or with a U, 83 quadrupole couplings lay typically 10% from the measured ones, but small ones can be far off, and in four salts with nearly degenerate d orbitals Fe's Mössbauer splittings were mostly 1.6 to 3 times too large."}, "notes": ["The gradients are for atoms at rest. Vzz is the tensor's principal value of largest size. A coupling is the size of eQVzz/h, for the isotope's tabulated quadrupole moment Q (Stone, IAEA, INDC(NDS)-0833, 2021).", "Spin–orbit coupling is left out, which can move the gradients at and beside In. In our tests it moved some heavy elements' by next to nothing, and Bi's in Bi₂Se₃ by over half.", "The remaining notes are on the crystal's structure and ground state.", "r²SCAN can give a metal moments that are too large, or that the real one lacks, and can choose the wrong order."], "caution": "Some of these results are doubtful; see the notes after them.", "structure": {"cell": {"a": 7.442, "c": 3.096}, "sites": [["Ti", "3f", 0.4015, 0, 0], ["In", "3g", 0.7577, 0, 0.5], ["Al", "2d", "1/3", "2/3", 0.5]], "relaxed_in": "r²SCAN", "starting_structure": "a calculated one from the Alexandria database"}, "values": {"sites": {"Ti": {"Vzz_1e21_V_per_m2": -5.95, "asymmetry": 0.31, "isotope": "49Ti", "quadrupole_coupling_size_MHz": 35.5, "highest_NQR_line_MHz": 7.53}, "In": {"Vzz_1e21_V_per_m2": -7.93, "asymmetry": 0.2, "isotope": "115In", "quadrupole_coupling_size_MHz": 148, "highest_NQR_line_MHz": 24.6}, "Al": {"Vzz_1e21_V_per_m2": 0.5, "asymmetry": 0.18, "Vzz_axis": "along c", "isotope": "27Al", "quadrupole_coupling_size_MHz": 1.78, "highest_NQR_line_MHz": 0.529}}}, "ground_state": {"method": "r²SCAN", "program": "dft", "energy_above_hull_meV_per_atom": 79, "magnetic_order": "antiferromagnetic"}, "notes_on_the_results": {"notes": ["By Löwdin's projections, Al's p orbital along the axis of Vzz holds 0.80 electrons, and the two across it 0.80 each on average. These counts move charge from anions to cations, so they compare only between sites with like neighbours, and to about 0.03 electron. In our tests an imbalance of under 0.2 electron followed the gradient poorly.", "At Ti and In, a coarser mesh of k-points may change the gradient by up to a quarter, or by 0.04 × 10²¹ V/m² where it is small.", "The gradients are those of the magnetic state, whose order, uneven filling of the orbitals or slight distortion can give a site a gradient or an asymmetry that the structure's symmetry forbids. Where it makes a site's atoms differ, the largest is given. Vzz runs from −7.93 to −7.29 at In. An NQR line leaves out the hyperfine field of that order, which would split it."]}, "run_times": {"this_property": ["r²SCAN single point with electric field gradients, 2 runs (16 atoms, spin-polarised): 37 s (300 k-points) and 2.5 min (768 k-points) on 16 vCPUs.", "r²SCAN single point (16 atoms, 512 k-points, spin-polarised): 66 s on 16 vCPUs (AMD EPYC).", "Together these used 67 vCPU-minutes."]}}